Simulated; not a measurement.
{"formula": "CaSiP2", "space_group": "C2/c", "property": "Bader charges", "method": {"name": "r²SCAN, with Bader's analysis of the density", "program": "our DFT code", "known_error": "In our tests on over 100 crystals, our DFT code's and VASP's mean charges of an element differed by 0.01 e in the median, and by about 0.3 e at most, in perchlorates, where our DFT code's match a calculation with all the electrons."}, "notes": ["Sites are numbered by element in the order of the structure's list, and are given only where an element's atoms differ by 0.05 e or more.", "A Bader charge is not an oxidation state: in a salt it's usually smaller, and in an alloy it also counts how the atoms share the space.", "Our own script averages the atoms' charges, and gives any maximum of the density on a bond between two like atoms of a non-metal or metalloid to those atoms.", "The remaining notes are on the crystal's structure and ground state.", "The gap in r²SCAN is typically 20 to 30% too narrow, by our tests."], "caution": "The crystal's structure or ground state is in some doubt; see the notes after the results.", "structure": {"cell": {"a": 10.233, "b": 10.121, "c": 13.455, "beta": 100.87}, "sites": [["Ca", "8f", 0.0125, 0.1683, 0.388], ["Ca", "8f", 0.2003, 0.4588, 0.1202], ["Si", "8f", 0.1025, 0.1869, 0.6555], ["Si", "8f", 0.1437, 0.4366, 0.843], ["P", "4e", 0, 0.4202, 0.25], ["P", "4e", 0, 0.9425, 0.25], ["P", "8f", 0.0267, 0.332, 0.9451], ["P", "8f", 0.189, 0.0446, 0.5565], ["P", "8f", 0.242, 0.1949, 0.2451]], "relaxed_in": "r²SCAN", "starting_structure": "a calculated one from the Alexandria database"}, "values": {"mean_charges_e": {"Ca": 1.48, "Si": 2.11, "P": -1.79}, "charges_of_unlike_sites_e": {"Si1": 2.16, "Si2": 2.06, "P1": -1.75, "P2": -1.86, "P3": -1.77, "P4": -1.79, "P5": -1.8}, "mean_basin_volumes_Å3": {"Ca": 14.3, "Si": 8.5, "P": 31.4}}, "ground_state": {"method": "r²SCAN", "program": "our DFT code", "energy_above_hull_meV_per_atom": 24, "magnetic_order": "none"}, "notes_on_the_results": {"notes": ["The remaining notes are on the crystal's structure and ground state.", "Another structure of this formula, one from the Materials Project in space group P4_12_12, lies 10 meV per atom below the crystal."]}, "run_times": {"this_property": ["Our DFT code, r²SCAN single point with Bader charges (32 atoms, 64 k-points): 29 s on 16 vCPUs (AMD EPYC)."]}}